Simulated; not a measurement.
{"formula": "Fe2AlO4", "space_group": "P4_122", "property": "magnetic ground state among collinear orders", "method": {"name": "r²SCAN+U (U = 2.5 eV on Fe)", "program": "dft", "known_error": "On oxides and halides with a U in our tests, it told rightly whether a magnet has a net moment or is an antiferromagnet in 158 of 184, missed measured ordered moments by 0.3 μB on average, and gave an order to 10 of 11 that really have none. Its competing phases and elements may have used any of our builds. Put on one zero, their energies agreed within 0.13 meV per atom in nine of ten, but about one magnetic run in fifty ended in another state."}, "notes": ["The moments are spins alone, and a site's is that within a sphere whose radius is about 0.4 of its atom's shortest bond.", "A label such as Fe1 counts that element's sites, in the structure's order.", "In our tests on oxides, the gap in r²SCAN with a U missed measured ones by 0.5 eV on average, and was about as often too wide as too narrow."], "caution": "Some of these results are doubtful; see the notes after them.", "structure": {"cell": {"a": 5.938, "c": 8.173}, "sites": [["Fe", "4a", 0, 0.2588, 0], ["Fe", "4c", 0.2499, 0.2499, 0.375], ["Al", "4b", 0.5, 0.2579, 0], ["O", "8d", 0.037, 0.2617, 0.7528], ["O", "8d", 0.2631, 0.4764, 0.983]], "relaxed_in": "r²SCAN+U (U = 2.5 eV on Fe)", "starting_structure": "a calculated one from the Open Quantum Materials Database"}, "values": {"magnetic_order": "ferrimagnetic", "kind_of_order_is_decided_in_this_method": true, "net_moment_μB_per_formula_unit": 1.0, "magnetisation_T": 0.16, "site_moments_μB": {"Fe1": 4.0, "Fe2": -3.3, "O1": 0.15, "O2": 0.06}, "list_of_orders": [{"order": "the ground state's order (spins opposed in none of the Fe1–Fe1 pairs at 3.00 Å and all of the Fe1–Fe2 pairs at 3.42 Å)", "energy_meV_per_magnetic_atom": -61}, {"order": "spins opposed in none of the Fe1–Fe1 pairs at 3.00 Å and half of the Fe1–Fe2 pairs at 3.42 Å", "energy_meV_per_magnetic_atom": -49}, {"order": "spins opposed in none of the Fe1–Fe1 pairs at 3.00 Å and 3/4 of the Fe1–Fe2 pairs at 3.42 Å", "energy_meV_per_magnetic_atom": -49}, {"order": "spins opposed in all of the Fe1–Fe1 pairs at 3.00 Å and half of the Fe1–Fe2 pairs at 3.42 Å", "energy_meV_per_magnetic_atom": -36}, {"order": "parallel spins", "energy_meV_per_magnetic_atom": 0}]}, "ground_state": {"method": "r²SCAN+U", "program": "dft", "energy_above_hull_meV_per_atom": 12}, "notes_on_the_results": {"notes": ["By their coarse meshes of k-points, the list's energies can be several meV off.", "Spins are parallel out to 2.98 Å, and opposed in all of the Fe1–Fe2 pairs at 3.41 Å and in all at 3.43 Å.", "This is the lowest state found from 32 collinear starts. The list's distances and energies, per Fe, are from rougher runs with fewer k-points, on the structure relaxed from parallel spins. With the two compared states relaxed and with the full k-points, this state lies 63 meV per Fe below parallel spins. The list leaves out further states, from −46 up.", "The electrons with a U may settle in several states, and this is the lowest that a search found in this cell."]}}